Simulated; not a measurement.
{"guest": "P", "face": "RhAl(110)", "about": "P on the face and between the atoms under it. That bears on whether it gathers at the face of a growing film of RhAl, or is buried in it. The face was cut from the crystal with a = 2.99 Å, with Al and Rh outermost.", "coverage": "1 P atom in the cell, or 1.3 on each nm²", "method": "Plane-wave PAW DFT in VASP 6.6.1, with its usual datasets at 450 eV. rev-vdW-DF2 made the structures, from the proposals of the learned potential PET-MAD. RPBE, BEEF-vdW and r²SCAN+rVV10 are single points on those, with all lengths scaled to each one's own lattice. The face is an ideal one, in a small cell with no other defect, and energies are electronic unless they say otherwise. The slab is Al36Rh36, 10.7 Å thick with its lowest 24 atoms held, in a cell of 0.76 nm² by 24.1 Å. Its k-mesh is 3×3 for structures and 4×4 shifted for energies, which are extrapolated from a Gaussian smearing of 0.2 eV, and have a dipole correction. The slab's runs have no spin, and each state was tested for a magnet from one start in rev-vdW-DF2. Against rev-vdW-DF2's, lengths are +1.1% in RPBE, +0.7% in BEEF-vdW, -0.5% in r²SCAN+rVV10. A depth is measured from the surface that a ball of radius 4 Å traces as it rolls over the film's nuclei. An atom is on the face where that is negative, shallow down to 2.15 Å, and deep from there to 4.3 Å.", "search": "PET-MAD relaxed 106 starts of the atom, on the face and under it, and found 6 minima that leave the other atoms on their sites. DFT relaxed the lowest few of each zone, and also started in up to three shallow holes where PET-MAD has no minimum. A zone's state is the lowest that ended there. Any structure in which whole planes of the film had slid was set aside, even if lower, since these values are for the unfaulted film.", "known_errors": ["Our check against measurements, mostly quoted ones, had only lone atoms in pure metals, with no halogen and only two on a lattice site. It added the interstitials' zero-point energies. For the deepest H's energy against the enthalpy of solution in the bulk, in 14 cases (H), rev-vdW-DF2 was off by a mean 0.11 eV (24% of their mean size), and by 21% in the changes between them, which met our mark. The first figure is 42% in RPBE, 52% in BEEF-vdW and 23% in r²SCAN+rVV10. For the face's state against the deepest, beside the enthalpy of segregation, in 15 cases (C, S, Si and H), rev-vdW-DF2 was off by a mean 0.29 eV (23% of their mean size), and by 56% in the changes between them, which missed our mark. The first figure is 25% in RPBE, 25% in BEEF-vdW and 30% in r²SCAN+rVV10. Those on a lattice site were off by 0.70 eV (50%) and 0.75 eV (79%), against measurements that we had marked beforehand as weak.", "In random samples, the differences between a case's states and tops moved by a mean 0.01 eV (1% of their mean size) and at most 0.10 eV, in 174 cases, with two more k-points each way in rev-vdW-DF2. Lone atoms' formation energies then moved by a mean 0.01 eV (1% of their mean size) and at most 0.14 eV, in 171 cases. The Bader charges' grid wasn't tested.", "Our DFT code, a second code with its own datasets, differed on the energies between states and tops by a mean 0.02 eV (1% of their mean size) and at most 0.14 eV, in 122 cases, and in r²SCAN+rVV10 by a mean 0.02 eV (1% of their mean size) and at most 0.15 eV, in 122 cases. It didn't repeat the formation energies.", "On lattice sites, a larger slab moved those differences in rev-vdW-DF2 by a mean 0.11 eV (13% of their mean size) and at most 0.53 eV, in 18 cases, and the formation energies by a mean 0.09 eV (5% of their mean size) and at most 0.59 eV, in 20 cases.", "Between the atoms, a larger slab moved those differences in rev-vdW-DF2 by a mean 0.08 eV (4% of their mean size) and at most 0.37 eV, in 9 cases, and the formation energies by a mean 0.05 eV (4% of their mean size) and at most 0.20 eV, in 9 cases.", "With three times the starts, on the same potential, 1 of 119 states and 1 of 15 tops were new or over 0.05 eV lower."], "states": {"on the face": {"formation_energy_eV": {"from": "PH3 less 3/2 H2, in the gas", "rev-vdW-DF2": -0.76, "RPBE": -0.43, "BEEF-vdW": -0.71, "r²SCAN+rVV10": -0.74, "range": "0.33 eV, 50% of their mean size", "signs": "agree"}, "in_rev-vdW-DF2": {"depth_Å": -1.95, "height_over_the_clean_face's_outermost_atoms_Å": 1.51, "nearest_neighbours_Å": {"Al": [2.32, 2.32], "Rh": [2.62, 2.62]}, "bader_charge_e": -0.99, "largest_move_of_a_film_atom_Å": 0.22, "strain_energy_of_the_film_without_its_guests_on_the_structures_mesh_eV": 0.27, "wavenumbers_cm-1": "90 271 297", "it_and_its_neighbours_Å": "P 0.00 0.00 1.51; Al -0.56 1.60 -0.08; Al 0.56 -1.60 -0.08; Rh -1.93 -0.68 -0.13; Rh 1.93 0.68 -0.13"}}, "shallow": "No minimum was found that leaves the other atoms on their sites. DFT's starts there ended 1 on the face and 2 with one of the film's atoms moved by over 1.5 Å. The lowest structure at that depth, with one of the film's atoms moved by over 1.5 Å, lies +1.09 eV from the state on the face, in rev-vdW-DF2 on the structures' mesh.", "deep": "No minimum was found that leaves the other atoms on their sites. DFT's starts there ended 2 with one of the film's atoms moved by over 1.5 Å. The lowest structure at that depth, with one of the film's atoms moved by over 1.5 Å, lies +4.53 eV from the state on the face, in rev-vdW-DF2 on the structures' mesh."}, "run_times": ["a search with the learned potential PET-MAD, 3 runs (72 to 73 atoms): 47 to 255 s each on 16 vCPUs (AMD EPYC, Intel Xeon).", "rev-vdW-DF2 single point on a slab in our DFT code, 2 runs (72 to 73 atoms): 39 to 50 s each on 16 vCPUs (AMD EPYC, Intel Xeon).", "r²SCAN+rVV10 single point on a slab in our DFT code, 2 runs (72 to 73 atoms): 133 to 323 s each on 16 vCPUs (AMD EPYC, Intel Xeon)."]}